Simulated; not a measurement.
{"property": "charge levels of a point defect", "host": "diamond", "formula": "C", "space_group": "Fd-3m", "defect": "N on a site of C", "symbol": "N_C", "method": "The defects' values and the gaps are calculated by DFT, and not measured. The main ones are the hybrid HSE06's, with r²SCAN's beside them where those were obtained. The program is the DFT code, a plane-wave PAW code, at 420 eV, with one mean-value k-point in each supercell. In every functional the cell is held at r²SCAN's lattice, and the host's sites and the distances between them are r²SCAN's. At each charge r²SCAN relaxed many starts in the small cell (sites, bonds made or broken, spins and random moves), and the best of those in the main cell. HSE06 then relaxed the best few at the charges that might be stable, with further starts where a carrier might settle on one atom. In the main cell the lowest states' energies add r²SCAN's change from that k-point to a 2×2×2 mesh. Charged cells have Kumagai and Oba's correction (Phys. Rev. B 89, 195205), by our own code, with the static permittivity. Band edges are the perfect crystal's in the same functional, a hybrid's from a coarse mesh plus r²SCAN's change to a fine one, and they aren't shifted to the measured gap. As a check of the size, r²SCAN's lowest structures were relaxed again in the large cell. There is no spin–orbit coupling, dispersion term or vibrational energy. Each run's spin is collinear and fixed. Open shells with no net spin were tried only on dangling bonds in a covalent crystal, or where some moments had turned over by themselves. Holes on separate anions were mostly tried only with parallel spins, so their net spin is undecided.", "known_error": "Against 60 measured levels of pairs, most of them in Si and none a deep one in an oxide, this method's HSE06 missed by 0.09 eV on average and by at most 0.42, so close levels or spins may be in the wrong order, and 14 of the 60 came out metastable or at or beyond a band's edge. Against 18 measured binding energies HSE06 missed by 0.21 eV on average and by at most 0.74, nearly always binding too strongly. Other functionals' values weren't checked against measurements. Levels in wide-gap oxides and nitrides are probably less sure, since they move with the share of exact exchange. The large cell moved about 95% of r²SCAN's levels and bindings by 0.09 eV or less, though it tends to move a layered host's further. Searching 61 defects again, with three times the random moves, found a lower state in HSE06 for 5 of them, by 0.2 to 0.5 eV, and at 7 of 183 stable charges.", "definitions": "Each charge has the lowest sites, shape and spin that were found for it, so a level may join states on unlike sites. Levels are thermodynamic. Stable charges, structures and unlabelled values are HSE06's. A level at or just beyond an edge is of a localised state, and may lie inside the real gap, above all where HSE06's is too narrow. Another functional's values are for the same charges, from its own valence band, and may lie outside its own gap. They're left out where no such state was obtained in it, or its lowest isn't counted. A state isn't counted if a carrier has over 30% of its weight spread on the far half of the atoms, so shallow, hydrogen-like levels are missing, and such a donor or acceptor shows as charged across the gap. Nor is one in which the host breaks down at an extreme charge, by joining its anions with more holes than the parts bring or by further atoms leaving their sites, though most that have a milder charge's shape do count, as do most pairs with v_O at +2. Such states weren't searched in full. A state's energy is its cell's less the perfect cell's, with its electrons exchanged at the valence band's top and no reservoir for its atoms. Its nearest atoms are in Å from its middle. An atom's moment is the spin in its share of the cell, which can be a neighbour's dangling bond's. A small v is a vacancy.", "notes_with_values_in_HSE06_unless_they_name_another_method": [], "band_gap_eV": {"HSE06": 5.3, "r2SCAN": 4.36}, "stable_charges_in_HSE06": [1, 0, -1], "charge_transition_levels": [{"transition": "(+1/0)", "above_valence_band_eV": {"HSE06": 3.44, "r2SCAN": 2.8, "r2SCAN_in_the_large_cell": 2.79}, "below_conduction_band_in_HSE06_eV": 1.87}, {"transition": "(0/-1)", "above_valence_band_eV": {"HSE06": 4.59, "r2SCAN": 4.04, "r2SCAN_in_the_large_cell": 4.01}, "below_conduction_band_in_HSE06_eV": 0.71}], "states": [{"method": "HSE06, with r²SCAN's change to the finer mesh in its energy", "charge": 1, "stable_for_fermi_levels_eV": [0.0, 3.44], "net_spin_μB": 0, "structure": "One N lies on a 4-fold site of C, with 4 C at 1.55 Å.", "energy_eV": {"HSE06": -132.34}, "of_which_Kumagai_Oba_correction_eV": 0.317, "nearest_atoms": ["N 0.00 0.00 0.00", "C -0.90 0.90 -0.90", "C 0.90 0.90 0.90", "C -0.90 -0.90 0.90", "C 0.90 -0.90 -0.90"]}, {"method": "HSE06, with r²SCAN's change to the finer mesh in its energy", "charge": 0, "stable_for_fermi_levels_eV": [3.44, 4.59], "net_spin_μB": 1, "structure": "One N lies on a 4-fold site of C, with 3 C at 1.47 Å. Its largest moments, in μB, are 0.57 on C and 0.19 on N.", "energy_eV": {"HSE06": -128.903}, "of_which_Kumagai_Oba_correction_eV": 0, "nearest_atoms": ["N 0.00 0.00 0.00", "C -0.77 0.98 -0.78", "C -0.77 -0.78 0.98", "C 0.98 -0.77 -0.77", "C 1.18 1.18 1.18"]}, {"method": "HSE06, with r²SCAN's change to the finer mesh in its energy", "charge": -1, "stable_for_fermi_levels_eV": [4.59, 5.3], "net_spin_μB": 0, "structure": "One N lies 0.37 Å from a 4-fold site of C, with 3 C at 1.44 Å.", "energy_eV": {"HSE06": -124.31}, "of_which_Kumagai_Oba_correction_eV": 0.315, "nearest_atoms": ["N 0.00 0.00 0.00", "C -0.70 1.03 -0.71", "C -0.70 -0.71 1.03", "C 1.04 -0.70 -0.70"]}], "search": {"charges_tried": [-3, -2, -1, 0, 1, 2, 3], "r2SCAN_relaxations_in_the_small_cell": 299, "r2SCAN_relaxations_in_the_main_cell": 19, "HSE06_relaxations": 7}, "host_crystal": {"lattice": "relaxed in r²SCAN", "primitive_cell_Å": ["0.0000 1.7800 -1.7800", "-1.7800 -1.7800 0.0000", "0.0000 1.7800 1.7800"], "atoms_Å": ["C -1.3350 0.4450 -1.3350", "C -0.4450 1.3350 1.3350"], "static_permittivity_in_r2SCAN_xx_yy_zz": [5.8, 5.8, 5.8], "supercells": {"small": {"atoms": 96, "nearest_image_Å": 8.7}, "main": {"atoms": 216, "nearest_image_Å": 10.7, "matrix": [[-3, 0, 3], [-3, 0, -3], [-3, -6, -3]], "k_point": [0.23, -0.23, -0.25]}, "large": {"atoms": 512, "nearest_image_Å": 14.2}}}, "run_times": ["search of many r²SCAN relaxations, four at a time, in the small cell, 7 runs (96 atoms): 196 to 482 s each on 16 vCPUs (AMD EPYC).", "r²SCAN relaxation, in the main cell, 20 runs: 27 to 158 s each on 8 vCPUs (AMD EPYC).", "HSE06 band edges, in the primitive cell (2 atoms): 8 s on 32 vCPUs (AMD EPYC).", "r²SCAN band edges, in the primitive cell, 2 runs (2 atoms): 6 to 27 s each on 32 vCPUs (AMD EPYC).", "HSE06 relaxation, in the main cell, 8 runs: 4 to 12 s each on one H100.", "r²SCAN single point, in the main cell on 2×2×2 k-points, 9 runs: 32 to 88 s each on 16 vCPUs (AMD EPYC).", "r²SCAN single point, in the main cell, 3 runs: 22 to 40 s each on 8 vCPUs (AMD EPYC).", "r²SCAN relaxation, in the large cell: 44 s on 32 vCPUs (AMD EPYC).", "r²SCAN relaxation, in the large cell, 3 runs: 4 to 7 s each on one H100."]}